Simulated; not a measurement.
{"reaction": "[WO₂Cl(OH)(H₂O)₂] + e⁻ ⇌ [WOCl(OH)₃(H₂O)]⁻", "what": "Reduction of W(VI) with 1 × chloride, at a net charge of 0, to W(V), with no proton", "ligand": {"name": "chloride", "as_a_neutral_molecule": "HCl", "SMILES_without_its_movable_protons,_and_with_its_donors_numbered": "[Cl-:1]"}, "about": "An equilibrium in water at 25 °C and infinite dilution, of the sort that decides what wet etches, cleans and polishes dissolve and keep in solution. A complex here has one central atom, and is given in its lowest form found, with whatever number of bound waters that has. Ions and ligands are crossed to fill series, so many of these species would really precipitate, polymerise or react further, or form too slowly to be seen, and none of that is considered.", "series": ["Reduction of M(VI) with 1 × chloride, at a net charge of 0, to M(V), with no proton", "Reduction of W(VI) with 1 × L, at a net charge of 0, to W(V), with no proton", "Reduction of W(VI) with n × chloride, at a net charge of 0, to W(V), with no proton", "Reduction of W(VI) with 1 × chloride, at a net charge of q, to W(V), with no proton"], "method": {"solvent": "There are two models of the water, both inside a continuum. The fuller one gives each solute 12 explicit outer waters, beyond any that are bound to its centre. The other has no outer waters. The continuum has no hydrogen bonds, and hydrates small or highly charged ions too weakly, so without outer waters a reaction that neutralises charge is often too favourable by many powers of ten.", "structures": "The learned potential OrbMol-v2, with a cheap continuum and corrections from DFT, searched the number of bound waters, the donors, the protons' places, the shape and the conformation. The lowest forms were then relaxed in B3LYP-D4 by PySCF, in C-PCM water with SMD's radii, with def2-SVP on H to F, def2-TZVP on heavier atoms (less the main groups' f functions), and diffuse functions on N, chalcogens and halogens. They were ranked by their free energy in ωB97M-V, the main method, less 8 kJ/mol for each bound water, which is our estimate of its gain from outer waters. The lowest was given outer waters, as were any close second and any likely form with one or two more bound waters, which may last only among outer ones. The lowest of those was then taken, by that method and the potential's vibrations, or by DFT's own where those were in doubt. It's used in every method. The model with no outer waters uses the form from which that cluster was begun, which needn't be its own lowest. Except under its clusters, a species is described below as it is with no outer waters.", "outer_waters": "The learned potential searched about 250 arrangements of the outer waters on that form, and B3LYP-D4 relaxed the whole of the likeliest cluster in which the solute keeps its protons and ligands. Its vibrations are from one-sided differences of DFT's forces, less the potential's estimate of their anharmonic error. A solute X has the chemical potential of X(H₂O)₁₂, less that of (H₂O)₁₂ at a twelfth of the liquid's concentration. One minimum so stands for the liquid's many arrangements. Bound waters may come off as it relaxes, which leaves more than 12 outer ones, and those further ones are subtracted at water's own chemical potential. The solute's conformation isn't searched again among the waters, so it may keep an inner hydrogen bond that they would really open. A free ligand, or an ion with only water's ligands, usually has the mean of two or three independent searches. Any CCSD(T) value with outer waters is ωB97M-V's, plus what CCSD(T) changes in the reaction without them, in which each proton is for this counted as H₃O⁺ less H₂O. There is none if a species has another form among the waters.", "free_energies": "All methods share the terms for nuclear motion: a rigid rotor with B3LYP-D4's unscaled harmonic vibrations, from differences of its forces, with Grimme's free-rotor entropy for modes under about 100 cm⁻¹. Small imaginary wavenumbers, which waters' nearly free turns often give, count as real. The terms include the spin's multiplicity and the symmetry number, which for a complex and its clusters is that of its donors on the nearest ideal polyhedron, halved if it's chiral and its ligand isn't. A linear complex has the whole molecule's, if that is larger. Other forms, conformers and orbital degeneracy aren't counted. Solutes are at 1 mol/L, and water is the pure liquid.", "stand_ins": "So it searched again, with a closed-shell element standing in for the centre, for the outer waters of [WO₂Cl(OH)(H₂O)₂], and for the forms and outer waters of [WOCl(OH)₃(H₂O)]⁻. DFT relaxed both results with the real element, and the second was taken if it was clearly lower or a new form.", "energies": "Final energies are single points by PySCF, in the def2-TZVPD basis with density fitting, in SMD's continuum of water at 25 °C, with SMD18's radii for Br and I and at least 2 Å for each metal. Elements past Kr have def2's scalar-relativistic core potentials, and there is no other relativity, no spin–orbit coupling and no counterpoise correction. The second continuum is C-PCM, with 1.2 times the van der Waals radii (1.32 Å for H, and at least 2.4 Å for metals) and no surface tensions. The values in a vacuum are on the same structures. There most ions with two or more negative charges don't bind their last electrons, which only the basis holds in. Open shells are unrestricted. Several fillings of the centre's open shell were tried where its levels lie close.", "water": "With outer waters, a water molecule's chemical potential is the step from (H₂O)₁₂ to (H₂O)₁₃, by the means of about 16 searches of each. Without them, it's that of one molecule in the continuum, at 55.34 mol/L.", "protons": "With outer waters, the proton's chemical potential is calculated, as the step from (H₂O)₁₂ to H⁺(H₂O)₁₂. Without them it isn't calculated: its hydration free energy is −1112.5 kJ/mol, which Tissandier and colleagues derived from measurements (as given by Kelly, Cramer and Truhlar, J. Phys. Chem. B 111, 408).", "electrons": "The electron is at the standard hydrogen electrode, with H₂ gas at 1 bar calculated in the same method.", "properties": "Charges, spins and Wiberg's bond orders are of ωB97M-V's orbitals in SMD, in intrinsic atomic orbitals that are built on the free atoms' Hartree–Fock orbitals. The frontier levels are that calculation's too, where the lowest empty one is often a diffuse state, and the dipole is about the centre of mass.", "tests": "Of 464 species that were searched again with twice the starts, 13 came out over 14 kJ/mol lower with outer waters, which is 2.5 powers of ten in a constant, and 13 as much higher. The largest fall was 25 kJ/mol. Of 925 searches of outer waters on ions that had several, 1 ended over 25 kJ/mol above their middle one, or the lower of two. Such a stray is left out, but wouldn't be noticed in a complex with a ligand, which nearly always has only one. In 189 reactions with no outer waters, ωB97M-V/def2-QZVPPD was 2.9 kJ/mol from the main method on average (4.2% of their free energies' mean size). In 189 reactions with no outer waters, ωB97M-V by Psi4 was 0.9 kJ/mol from the main method on average (1.3% of their free energies' mean size).", "runs": "The runs below include those on rival forms, whose warnings needn't apply to the forms that are used."}, "results": [{"model": "with 12 outer waters", "equation": "[WO₂Cl(OH)(H₂O)₂] + e⁻ ⇌ [WOCl(OH)₃(H₂O)]⁻", "known_error": "Against 76 potentials that were measured, or follow from measured constants, ωB97M-V's values with 12 outer waters were 0.20 V off on average (34% of their mean size), with a mean error of +0.12. The other methods' average misses were: PBE0-D3(BJ) 0.19, r²SCAN-D4 0.31, CCSD(T) 0.08 (on 12). Between like-charged cases that differ only in the ion or the ligand, the 104 changes were off by 35% of their measured mean size, and 96% of the 83 of 0.2 V or more had the right sign. Within one oxidation state, the 46 changes were off by 14% of their measured mean size, and 100% of the 35 of 0.2 V or more had the right sign. The check of ωB97M-V, whose marks were 0.3 V, 50% and 85%, was passed. For the 5 with this case's charges, the mean error was +0.05, with a standard deviation of 0.33. For the 6 with this ligand, the mean error was +0.02, with a standard deviation of 0.19. Too few have this ion to give an error for those.", "scatter": "Independent searches of one solute's outer waters scatter by about 6 kJ/mol, which here is a standard deviation of about 0.08 in the value.", "standard potential against the hydrogen electrode, in V": {"ωB97M-V": -0.39, "PBE0-D3(BJ)": -0.49, "r²SCAN-D4": -0.75}, "agreement": "The 3 methods agree in sign, and span 0.36, or 92% of ωB97M-V's value. They share the structures and the model of the water, whose errors aren't in that spread."}, {"model": "with no outer waters", "equation": "[WO₂Cl(OH)(H₂O)₂] + e⁻ ⇌ [WOCl(OH)₃(H₂O)]⁻", "known_error": "Against 76 potentials that were measured, or follow from measured constants, ωB97M-V's values with no outer waters were 0.47 V off on average (83% of their mean size), with a mean error of +0.43. The other methods' average misses were: PBE0-D3(BJ) 0.36, r²SCAN-D4 0.27, LC-ωPBE-D3(BJ) 0.44, CCSD(T) 0.29 (on 12). Between like-charged cases that differ only in the ion or the ligand, the 104 changes were off by 29% of their measured mean size, and 99% of the 83 of 0.2 V or more had the right sign. Within one oxidation state, the 46 changes were off by 18% of their measured mean size, and 100% of the 35 of 0.2 V or more had the right sign. The check of ωB97M-V, whose marks were 0.3 V, 50% and 85%, was missed. For the 5 with this case's charges, the mean error was +0.32, with a standard deviation of 0.23. For the 6 with this ligand, the mean error was +0.51, with a standard deviation of 0.38. Too few have this ion to give an error for those.", "standard potential against the hydrogen electrode, in V": {"ωB97M-V": -0.25, "PBE0-D3(BJ)": -0.5, "r²SCAN-D4": -0.71, "LC-ωPBE-D3(BJ)": -0.33}, "agreement": "The 4 methods agree in sign, and span 0.46, or 184% of ωB97M-V's value. They share the structures and the model of the water, whose errors aren't in that spread.", "in_another_continuum": {"ωB97M-V in C-PCM": -0.2}}], "free_energy's_parts_kJ_per_mol, with H₂ as the reductant": {"ωB97M-V energy in a vacuum": 1301.5, "ωB97M-V SMD solvation": -140.1, "the protons' cited hydration": -1112.5, "B3LYP-D4 nuclear motion, with spin and symmetry": -24.8, "total with no outer waters": 24.1, "ωB97M-V change to the model with outer waters": 14.0, "total with 12 outer waters": 38.1}, "species": [{"species": "[WO₂Cl(OH)(H₂O)₂]", "spin": "singlet", "coordination_number": 6, "shape": "distorted octahedral", "opposite_each_other": ["Cl and OH", "H₂O and O", "H₂O and O"], "bonds_to_the_centre": [{"donor": "Cl", "B3LYP-D4_lengths_Å": [2.411], "ωB97M-V_bond_orders": [0.62]}, {"donor": "O", "B3LYP-D4_lengths_Å": [1.727, 1.729], "ωB97M-V_bond_orders": [1.73, 1.7]}, {"donor": "OH", "B3LYP-D4_lengths_Å": [1.92], "ωB97M-V_bond_orders": [0.8]}, {"donor": "H₂O", "B3LYP-D4_lengths_Å": [2.317, 2.344], "ωB97M-V_bond_orders": [0.23, 0.21]}], "ωB97M-V_charges_e": {"W": 1.95, "Cl": -0.51, "H₂O, on average": 0.15, "O, on average": -0.67, "OH": -0.39}, "most_positive_proton": {"on": "O", "ωB97M-V_charge_e": 0.441, "B3LYP-D4_bond_length_Å": 0.972}, "ωB97M-V_levels_eV": {"highest filled": -10.761, "lowest empty": 0.318}, "ωB97M-V_dipole_D": 14.19, "ωB97M-V_SMD_solvation_energy_kJ_per_mol": -159.2, "B3LYP-D4_zero_point_energy_kJ_per_mol": 183.7, "symmetry_number": 1, "searched": {"relaxations by the learned potential": 264, "constitutions ranked by DFT": 10, "forms that DFT began to relax": 7}, "other_forms": [{"form": "[WO₂Cl(OH)(H₂O)]", "spin": "singlet", "shape": "trigonal bipyramidal", "donors": {"Cl": 1, "H₂O": 1, "O": 2, "OH": 1}, "free_energy_above_it_with_no_outer_waters_kJ_per_mol": {"ωB97M-V": 19.1, "PBE0-D3(BJ)": 13.7, "r²SCAN-D4": 18.8, "LC-ωPBE-D3(BJ)": 18.5}}], "B3LYP-D4_harmonic_wavenumbers_cm⁻¹": "95 144 149 158 173 174 187 198 248 272 281 295 308 320 349 374 472 605 618 627 752 908 980 1567 1587 3735 3740 3766 3813 3815", "B3LYP-D4_atoms_Å": "W 0.000 0.000 0.000; Cl -2.124 1.103 0.288; O 0.073 0.648 2.223; O 0.892 1.390 -0.504; O -0.411 -0.809 -1.472; O 1.477 -1.034 0.659; O -1.134 -1.747 1.076; H -1.984 -2.025 0.696; H 1.309 -1.971 0.856; H -0.729 0.921 2.698; H -1.279 -1.673 2.034; H 0.562 0.055 2.819", "its_clusters_with_outer_waters": [{"hydrogen_bonds_given_to_the_outer_waters": 5, "hydrogen_bonds_taken_from_them": 3, "ωB97M-V_charge_on_them_e": 0.29, "B3LYP-D4_bonds_to_the_centre_Å": {"Cl": [2.442], "O": [1.733, 1.737], "OH": [1.904], "H₂O": [2.285, 2.296]}, "ωB97M-V_chemical_potential_less_that_with_no_outer_waters_kJ_per_mol": -7.1}], "the_first_cluster's_B3LYP-D4_atoms_Å": "W 0.000 0.000 0.000; Cl -2.007 1.388 -0.098; O 0.878 2.103 0.279; O 0.351 0.126 -1.696; O -0.873 -1.490 0.145; O 1.720 -0.513 0.637; O -0.318 0.384 2.230; H -1.080 0.942 2.560; H 1.820 -1.134 1.432; H 0.364 2.844 0.710; H 0.487 0.750 2.699; H 1.758 2.091 0.717; O 1.272 5.879 -0.149; H 1.993 6.248 0.384; H 0.727 5.359 0.485; O 0.027 3.491 4.022; H 0.235 4.075 4.767; H 0.740 2.807 3.986; O 5.332 0.601 3.055; H 4.717 1.004 2.393; H 5.775 1.353 3.477; O 2.035 3.737 -1.762; H 1.546 3.053 -1.262; H 1.826 4.560 -1.260; O -0.296 4.198 1.417; H -0.189 4.057 2.392; H -1.252 4.257 1.265; O 4.479 2.849 -0.891; H 3.644 3.245 -1.253; H 5.040 3.604 -0.660; O -2.161 1.927 3.389; H -1.503 2.584 3.715; H -2.705 2.412 2.750; O 2.044 -2.132 2.668; H 2.531 -1.630 3.361; H 1.134 -2.241 3.030; O 1.768 1.469 3.516; H 2.235 0.790 4.056; H 2.404 1.687 2.804; O 3.453 1.545 1.252; H 3.892 2.002 0.486; H 3.080 0.702 0.908; O 3.352 -0.533 4.522; H 3.602 -0.802 5.419; H 4.170 -0.162 4.099; O -0.606 -2.105 3.478; H -0.718 -1.958 4.429; H -0.624 -1.207 3.077"}, {"species": "[WOCl(OH)₃(H₂O)]⁻", "spin": "doublet", "spins_tried": ["doublet"], "ωB97M-V_⟨S²⟩": 0.754, "coordination_number": 6, "shape": "distorted octahedral", "opposite_each_other": ["Cl and OH", "H₂O and O", "OH and OH"], "bonds_to_the_centre": [{"donor": "Cl", "B3LYP-D4_lengths_Å": [2.464], "ωB97M-V_bond_orders": [0.54]}, {"donor": "O", "B3LYP-D4_lengths_Å": [1.73], "ωB97M-V_bond_orders": [1.73]}, {"donor": "OH", "B3LYP-D4_lengths_Å": [1.975, 1.998, 1.998], "ωB97M-V_bond_orders": [0.7, 0.66, 0.66]}, {"donor": "H₂O", "B3LYP-D4_lengths_Å": [2.495], "ωB97M-V_bond_orders": [0.15]}], "ωB97M-V_charges_e": {"W": 1.8, "Cl": -0.6, "OH, on average": -0.52, "O": -0.73, "H₂O": 0.09}, "ωB97M-V_spin_on_the_centre": 0.96, "most_positive_proton": {"on": "O", "ωB97M-V_charge_e": 0.422, "B3LYP-D4_bond_length_Å": 0.971}, "ωB97M-V_levels_eV": {"highest filled": -7.505, "lowest empty": 0.738}, "ωB97M-V_dipole_D": 7.55, "ωB97M-V_SMD_solvation_energy_kJ_per_mol": -299.3, "B3LYP-D4_zero_point_energy_kJ_per_mol": 177.4, "symmetry_number": 1, "searched": {"relaxations by the learned potential": 264, "constitutions ranked by DFT": 14, "forms that DFT began to relax": 14}, "other_forms": [{"form": "[WOCl(OH)₃]⁻", "spin": "doublet", "shape": "trigonal bipyramidal", "donors": {"Cl": 1, "OH": 3, "O": 1}, "free_energy_above_it_with_no_outer_waters_kJ_per_mol": {"ωB97M-V": -8.2, "PBE0-D3(BJ)": -14.5, "r²SCAN-D4": -9.6, "LC-ωPBE-D3(BJ)": -10.6}}], "B3LYP-D4_harmonic_wavenumbers_cm⁻¹": "106 123 125 139 160 178 202 217 236 260 264 274 318 333 362 455 518 535 540 587 756 775 798 931 1571 3756 3758 3773 3776 3834", "B3LYP-D4_atoms_Å": "W 0.000 0.000 0.000; Cl -0.412 0.469 2.384; O 1.954 -0.168 0.380; O 0.525 0.289 -1.882; O -0.560 -1.636 0.000; O 0.781 2.365 0.153; O -1.627 1.060 -0.469; H 2.195 -0.146 1.318; H 1.454 0.079 -2.065; H 0.097 2.981 0.463; H 1.523 2.480 0.769; H -2.159 1.351 0.287", "forms_compared_with_outer_waters": {"about": "Each is from its own search, and as DFT left it. Their free energies are by ωB97M-V and the learned potential's vibrations, and are unsure by about 10 kJ/mol. ", "forms": [{"form": "[WOCl(OH)₃(H₂O)]⁻", "spin": "doublet", "shape": "octahedral", "donors": {"Cl": 1, "OH": 3, "O": 1, "H₂O": 1}, "free_energy_kJ_per_mol": 0}, {"form": "[WOCl(OH)₃]⁻", "spin": "doublet", "shape": "trigonal bipyramidal", "donors": {"Cl": 1, "OH": 3, "O": 1}, "free_energy_kJ_per_mol": 2}]}, "its_clusters_with_outer_waters": [{"hydrogen_bonds_given_to_the_outer_waters": 4, "hydrogen_bonds_taken_from_them": 8, "ωB97M-V_charge_on_them_e": -0.21, "B3LYP-D4_bonds_to_the_centre_Å": {"Cl": [2.502], "O": [1.735], "OH": [1.972, 1.987, 2.015], "H₂O": [2.36]}, "ωB97M-V_chemical_potential_less_that_with_no_outer_waters_kJ_per_mol": -0.1}], "the_first_cluster's_B3LYP-D4_atoms_Å": "W 0.000 0.000 0.000; Cl -0.729 -0.072 2.392; O 1.814 -0.640 0.597; O 0.756 0.547 -1.738; O -0.740 -1.519 -0.393; O 1.043 1.970 0.775; O -1.458 1.276 -0.439; H 1.905 -0.805 1.548; H 1.714 0.385 -1.917; H 0.495 2.800 0.883; H 1.498 1.841 1.646; H -2.218 1.417 0.169; O -0.375 4.215 1.081; H -0.820 4.182 0.201; H -1.028 3.874 1.730; O -3.772 2.072 0.952; H -3.295 2.441 1.724; H -3.915 2.838 0.351; O -1.981 -3.501 1.125; H -1.545 -2.808 0.583; H -1.966 -3.143 2.026; O 3.461 0.557 -2.353; H 3.506 1.388 -1.831; H 3.814 -0.146 -1.760; O 2.141 1.462 3.212; H 1.399 0.923 3.537; H 2.164 2.231 3.803; O -0.814 -0.055 -3.902; H -0.238 0.167 -3.131; H -0.556 0.579 -4.587; O 3.062 2.915 -0.899; H 2.393 2.589 -0.250; H 3.688 3.448 -0.388; O -1.379 3.724 -1.444; H -1.408 2.772 -1.137; H -0.586 3.741 -2.026; O -1.972 2.866 2.935; H -1.532 1.991 2.934; H -2.106 3.091 3.868; O -4.025 4.183 -0.894; H -3.089 4.163 -1.201; H -4.133 5.050 -0.474; O 0.955 3.111 -2.819; H 0.779 2.193 -2.507; H 1.733 3.358 -2.283; O 4.032 -1.502 -0.608; H 3.212 -1.211 -0.119; H 4.762 -1.361 0.013"}], "run_times": ["a search by a learned potential (OrbMol-v2, with a cheap continuum), with single points by B3LYP-D4 in C-PCM water in PySCF, 2 runs (3 to 15 atoms): 18 to 115 s each on 8 vCPUs (AMD EPYC).", "relaxation of the likeliest forms by B3LYP-D4 in C-PCM water, in PySCF, 3 runs (12 to 15 atoms): 348 to 586 s each on 8 vCPUs (AMD EPYC).", "a search by a learned potential (OrbMol-v2, with a cheap continuum), with single points and forces by B3LYP-D4 in C-PCM water in PySCF, 2 runs (12 to 15 atoms): 161 to 182 s each on 8 vCPUs (AMD EPYC).", "relaxation of the likeliest forms by B3LYP-D4 in C-PCM water, in PySCF, 2 runs (3 to 6 atoms): 17 to 61 s each on 4 vCPUs (AMD EPYC).", "vibrations by B3LYP-D4 in C-PCM water, in PySCF, 4 runs (2 to 9 atoms): 5 to 309 s each on 4 vCPUs (AMD EPYC).", "def2-TZVPD single points in PySCF, in four functionals in SMD water, and in ωB97M-V also in C-PCM and a vacuum, 10 runs (2 to 12 atoms): 5 to 476 s each on 4 vCPUs (AMD EPYC, Intel Xeon).", "vibrations by B3LYP-D4 in C-PCM water, in PySCF, 2 runs (12 atoms): 138 to 150 s each on 16 vCPUs (AMD EPYC).", "a search for forms with more bound waters by a learned potential (OrbMol-v2, with a cheap continuum), with single points by B3LYP-D4 in C-PCM water in PySCF (15 atoms): 41 s on 8 vCPUs (AMD EPYC).", "a search of outer waters by a learned potential (OrbMol-v2, with a cheap continuum), 3 runs (45 to 48 atoms): 538 to 836 s each on 32 vCPUs (AMD EPYC, Intel Xeon).", "relaxation with outer waters by B3LYP-D4 in C-PCM water, in PySCF, 6 runs (45 to 48 atoms): 652 to 1,689 s each on 16 vCPUs (AMD EPYC, Intel Xeon).", "a search of outer waters by a learned potential (OrbMol-v2, with a cheap continuum), with a closed-shell stand-in for the centre, 3 runs (45 to 48 atoms): 1,089 to 1,141 s each on 32 vCPUs (AMD EPYC).", "vibrations with outer waters by B3LYP-D4 in C-PCM water, in PySCF, 5 runs (48 atoms): 1,338 to 1,989 s each on 32 vCPUs (AMD EPYC).", "def2-TZVPD single points in PySCF, in three functionals in SMD water, 3 runs (45 to 48 atoms): 1,030 to 1,324 s each on 16 vCPUs (AMD EPYC, Intel Xeon).", "a search by a learned potential (OrbMol-v2, with a cheap continuum and a closed-shell stand-in for the centre), with single points and forces by B3LYP-D4 in C-PCM water in PySCF (15 atoms): 270 s on 8 vCPUs (AMD EPYC).", "relaxation by B3LYP-D4 in C-PCM water, in PySCF (2 atoms): 17 s on 4 vCPUs (AMD EPYC)."]}